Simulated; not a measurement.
{"formula": "RbU3O9", "space_group": "Cmmm", "property": "band gap", "method": {"name": "HSE06, without phonons or spin–orbit coupling", "program": "dft", "known_error": "We have no test on such magnets, and in our tests on four magnetic dioxides of actinides HSE06 missed the measured gap by 0.3 eV on average."}, "notes": ["Whether the gap is direct is judged in the zone of the magnetic cell, which is twice as large as the crystal's primitive cell and folds its bands.", "Spin–orbit coupling, which is left out, splits a partly filled f shell, and may change this gap markedly.", "The remaining notes are on the crystal's structure and ground state.", "The ground state's moments on uranium are the spins alone, without the orbital moments that spin–orbit coupling brings. The real moments on uranium, and their order, may be quite different, or they may vanish.", "r²SCAN+U can choose the wrong magnetic order, or give one to a crystal that really has none.", "With a U, an order of the f orbitals can distort a crystal far more than it really does."], "structure": {"cell": {"a": 8.109, "b": 13.84, "c": 4.172}, "sites": [["Rb", "2a", 0, 0, 0], ["U", "2c", 0.5, 0, 0.5], ["U", "4f", 0.25, 0.25, 0.5], ["O", "2b", 0.5, 0, 0], ["O", "4e", 0.25, 0.25, 0], ["O", "4j", 0, 0.21, 0.5], ["O", "8q", 0.1978, 0.3936, 0.5]], "relaxed_in": "r²SCAN+U (U = 1 eV on uranium)", "starting_structure": "a calculated one from the Alexandria database"}, "values": {"band_gap_eV": 2.81, "gap_type": "direct", "least_direct_gap_eV": 2.81, "band_gap_with_spin_orbit_eV": null, "sizes_of_the_largest_moments_within_atomic_spheres_μB": {"U": 0.88}}, "ground_state": {"method": "r²SCAN+U", "program": "dft", "energy_above_hull_meV_per_atom": 20, "band_gap_eV": 1.46, "band_gap_with_spin_orbit_eV": 1.03, "magnetic_order": "antiferromagnetic"}, "notes_on_the_results": {"notes": ["HSE06 with spin–orbit coupling isn't set up here for magnets. The change that the coupling makes in r²SCAN+U would leave a gap of 2.38 eV, but what it does to this partly filled shell there needn't hold in HSE06.", "The remaining notes are on the crystal's structure and ground state.", "The crystal's relaxation began in space group P6/mmm with 13 atoms in the primitive cell, and didn't keep that symmetry."]}, "run_times": {"this_property": ["HSE06 single point with band energies (26 atoms, 3×3×3 k-mesh, bands at 5 k-points, spin-polarised): 9.0 min on 16 vCPUs (AMD EPYC).", "HSE06 single point with band energies (26 atoms, 3×3×3 k-mesh, bands at 5 k-points, spin-polarised): 4.4 min on 32 vCPUs (AMD EPYC).", "PBEsol+U single point, 2 runs (26 atoms, 8 k-points, spin-polarised): 28 to 35 s each on 4 vCPUs (Intel Xeon).", "PBEsol+U search for the lowest filling of the orbitals (26 atoms, 8 k-points, spin-polarised, light settings): 3.6 min on 4 vCPUs (Intel Xeon).", "Together these used 5.1 vCPU-hours."]}}